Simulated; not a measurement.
{"formula": "Rb2ZrBr2Cl4", "space_group": "I4/mmm", "property": "effective masses", "method": {"name": "r²SCAN+rVV10 without spin–orbit coupling or phonons, as the bare bands' conductivity masses, averaged over each edge's carriers at 300 K", "program": "The DFT code and BoltzTraP2 26.3.1", "known_error": "In our tests against HSE06 with spin–orbit coupling, r²SCAN's mean masses were 8% off for the electrons of 12 semiconductors and 13% off for the holes of nine, which were mostly too light."}, "notes": ["A carrier's mass is the harmonic mean over directions.", "The distance to the next band is the least at one k-point, among the states within 0.1 eV of the edge.", "Spin–orbit coupling splits a degenerate valence top, and can make the holes' density-of-states mass lighter.", "The remaining notes are on the crystal's structure and ground state.", "The gap of a halide in r²SCAN+rVV10 is typically 25 to 35% too narrow, by our tests."], "values": {"electron_mass_mₑ": 1.9, "electron_masses_by_direction_mₑ": {"in the ab plane": 2.8, "along c": 1.2}, "electron_density_of_states_mass_mₑ": 6.9, "effective_density_of_conduction_states_at_300_K_per_cm3": 4.5e+20, "conduction_bottom_at": "Γ", "distance_to_the_next_conduction_band_eV": 0.0, "hole_mass_mₑ": 1.6, "hole_masses_by_direction_mₑ": {"in the ab plane": 2.5, "along c": 0.97}, "hole_density_of_states_mass_mₑ": 4.2, "effective_density_of_valence_states_at_300_K_per_cm3": 2.1e+20, "valence_top_at": "Γ", "distance_to_the_next_valence_band_eV": 0.0}, "structure": {"cell": {"a": 7.214, "c": 10.352}, "sites": [["Rb", "4d", 0, 0.5, 0.25], ["Zr", "2a", 0, 0, 0], ["Br", "4e", 0, 0, 0.2545], ["Cl", "8h", 0.2415, 0.2415, 0]], "relaxed_in": "r²SCAN+rVV10", "starting_structure": "a calculated one from the Alexandria database"}, "ground_state": {"method": "r²SCAN+rVV10", "program": "dft", "energy_above_hull_meV_per_atom": 3, "magnetic_order": "none"}, "notes_on_the_results": {"notes": ["Two bands meet at the conduction bottom, to within 5 meV.", "Two bands meet at the valence top, to within 5 meV.", "The remaining notes are on the crystal's structure and ground state.", "The crystal's relaxation began in space group C2/m with 9 atoms in the primitive cell, and ended within 0.03 Å of the higher symmetry of space group I4/mmm."]}, "run_times": {"this_property": ["r²SCAN+rVV10 single point with band energies, 5 runs (9 atoms, 48 k-points): from 8 s (bands at 58 k-points) to 17 s (bands at 256 k-points) on 16 vCPUs, summing to 58 s.", "r²SCAN+rVV10 single point with band energies (9 atoms, 48 k-points, bands at 1 k-point): 9 s on 4 vCPUs (Intel Xeon).", "BoltzTraP2, band interpolation and Boltzmann transport (9 atoms, 9 bands, 574 irreducible k-points): 6 s on 4 vCPUs (AMD EPYC).", "Together these used 16 vCPU-minutes."]}}